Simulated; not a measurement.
{"title": "HCl breaking the last Si–Si back bond of (*Si)SiCl₃, on Si(100)-(2×1), with one Cl on each dimer atom (after 2 HCl)", "sort": "cleavage of the last back bond", "process": "chemical etching, by neutral molecules or atoms in a vacuum, with no ions, light or solvent", "equation": "(*Si)SiCl₃ + HCl(g) → *SiH + SiCl₄(g)", "notation": "A star marks an atom that is bound to the rest of the solid, a dot a dangling bond, and (g) one molecule or atom in the gas.", "surface": "Si(100)-(2×1), with one Cl on each dimer atom. The surface had already been through (*Si)₂(*SiCl)SiCl + HCl(g) → (*Si)₂SiCl₂ + *SiHCl. Then came (*Si)₂SiCl₂ + HCl(g) → (*Si)SiCl₃ + *SiH. Each earlier step gave the lowest such product that a search found, whatever its barrier.", "molecules": ["HCl, hydrogen chloride"], "series": [{"series": "A molecule breaks one of a surface atom's bonds (the etchant: HCl; the proton's relay: none; the atom's end groups: Cl₃; the atom's bonds to the solid: 1; the earlier steps: 2 × HCl; the kind of bond: one to the solid)", "what_changes": "the surface and its site", "here": "Si(100)-(2×1), with one Cl on each dimer atom; site 1; (*Si)SiCl₃; bond to *Si (a back bond)"}, {"series": "A molecule breaks one of a surface atom's bonds (the etchant: HCl; the proton's relay: none; the surface: Si(100)-(2×1), with one Cl on each dimer atom; the site: 1; the atom's end groups at first: Cl; the kind of bond: one to the solid; the earlier steps' gas: HCl)", "what_changes": "the number of earlier steps on that atom, and where an atom has unlike bonds the one that breaks", "here": "2, (*Si)SiCl₃, bond to *Si (a back bond)"}, {"series": "A molecule breaks one of a surface atom's bonds (the etchant: HX; the proton's relay: none; the surface: Si(100)-(2×1), with one X on each dimer atom; the site: 1; the bond: to *Si (a back bond); the atom's end groups: X₃; the atom's bonds to the solid: 1; the earlier steps: 2 × HX)", "what_changes": "the halogen X", "here": "Cl"}], "method": {"slab": "The slab was cut from the bulk crystal, with 7 atomic layers and an H-capped back. The lowest 2 layers and their H are held. For this record DFT relaxed all but the 32 held atoms of the slab's 84 (Si₅₆H₁₈Cl₁₀), in a periodic cell of 10.87 by 10.87 Å at 90° (1.18 nm²) that is 27.5 Å high.", "dft": "Plane-wave PAW DFT, with a cutoff of 510 eV (around which the plane waves fade out), a 2×2 mesh of k-points shifted from Γ by 0.5 and 0.5 of a step, Gaussian smearing of 0.01 eV and a dipole correction. Each gas is one molecule in a box, at the same cutoff. Structures were converged on r²SCAN+rVV10's own forces, to 0.03 eV/Å unless a doubt says otherwise, by our optimiser, in which a learned potential only chooses the next point. Each energy is then a single point with a search for lower electronic states, magnetic ones included. The values in HSE06-D3(BJ), rev-vdW-DF2, RPBE and ωB97M-V are such single points on r²SCAN+rVV10's structures, and not those methods' own minima or saddles. RPBE has no dispersion term, so can put a state that dispersion binds, as it does a large adsorbed molecule, far too high.", "search": "Paths were searched with the potential PET-MAD (PET-MAD-S 1.6, learned from r²SCAN without spin), with D3(BJ) added. From 1 choice of reacting atoms it relaxed 112 poses with the bonds half made, tried to climb from 17 of them to saddles, and drove the bonds from 10 other starts, and found 11 paths, repeats included. 5 of the lowest paths were then tried in DFT. The record gives one that runs downhill from the gas if there is one, and otherwise the lowest, preferring those without side reactions. Each saddle has a negative curvature in DFT, and was followed down on both sides. A lower path, or another reaction altogether, may exist. Any barrier between the gas and the path's start wasn't searched for in DFT. Beside those counts, a second search from 31 new starts, with another learned potential, offered DFT two further paths. The lowest product was also sought by a second search, from new starts.", "zero_point_terms": "They are harmonic, from the vibrations of 10 atoms at and around the reacting bonds, with all the others held.", "warnings": "The optimiser's points go through the program's interface for dynamics, which can warn of a trajectory's energy whenever the search jumps to an unrelated structure. A real change of electronic state at a given structure shows against its single point, and is then listed as a doubt."}, "known_errors": ["Where 17 saddles from the same search were set against experiments, mostly for small molecules on silicon and metals, r²SCAN+rVV10's energy from the gas was off by 0.38 eV on average (70% of their mean size), and too low in 16. Against seven measured activation energies of eliminations from silanes, halodisilanes and germanes in the gas, r²SCAN+rVV10 with zero-point terms was off by 0.18 eV on average (8%), and missed our mark on the changes between like reactions (0.28 eV off, or about 100% of their mean size). On those molecules ωB97M-V (7%) and CCSD(T) (5%) met our marks. The highest step of one atom's removal didn't predict the measured activation energies of eight whole etches of Si and SiO₂, and missed our mark. Three of those, all by halogens or their atoms, had a stage for which no path to a stable product was found, and the other five were off by 0.8 eV on average (about 80%).", "In a random 44 steps with a whole barrier, a harder search from another seed moved that by a mean 0.04 eV (3%), and lowered no highest saddle by over 0.05 eV, but in two it found only a barrier 0.3 or 0.5 eV (5 or 48%) higher. Of eight with a partial or stray path, it lowered one by 1.05 eV (75% of those barriers' mean). Of 11 with no barrier, it gave a saddle in one. ", "Energies are electronic ones, extrapolated to no smearing, with no zero-point, thermal or entropy terms and no spin–orbit coupling. They hold for this slab and coverage, and the slab's size wasn't varied for this case.", "A surface that earlier steps prepared may not be in its lowest form. ", "The earlier steps leave the group in a pit, where its neighbours' new atoms can press on it, and its leaving relieves that strain. "], "doubts": ["Some of these results are doubtful; see the notes after them."], "reacting_bonds": {"mechanism_searched": "The reacting Si atom gains Cl, and the Si atom from which it parts gains H.", "site_and_mechanism": "directly", "bonds_to_form": ["Si49–Cl85", "Si48–H86"], "bonds_to_break": ["Cl85–H86", "Si49–Si48"]}, "outcome": "Two saddles were found on the path. Past the highest saddle the etchant's halogen is on another atom, and the named bond is still whole, so that saddle is another bond's.", "values": [{"quantity": "barrier, on a path by way of another bond", "definition": "The energy of saddle 1 less that of the adsorbed complex. It's the path's largest rise from a minimum to a later saddle. The path itself starts 0.69 eV above the latter, and no barrier between those two was calculated.", "eV": {"r²SCAN+rVV10": 1.73, "HSE06-D3(BJ)": 1.79, "rev-vdW-DF2": 1.58, "RPBE": 2.17, "ωB97M-V": 1.95}, "agreement": "The slab's 4 methods with dispersion span 0.37 eV, or 21% of r²SCAN+rVV10's value.", "zero_point_term_to_add_eV": {"r²SCAN+rVV10": -0.06}}, {"quantity": "saddle's energy from the gas, on a path by way of another bond", "definition": "The energy of saddle 1 less that of the reactants apart. It's negative where the saddle lies below the gas's level.", "eV": {"r²SCAN+rVV10": 1.56, "HSE06-D3(BJ)": 1.62, "rev-vdW-DF2": 1.43, "RPBE": 2.25, "ωB97M-V": 1.78}, "agreement": "The slab's 4 methods with dispersion agree on the sign, and span 0.35 eV, or 22% of r²SCAN+rVV10's value. RPBE, without dispersion, has the same sign as r²SCAN+rVV10.", "zero_point_term_to_add_eV": {"r²SCAN+rVV10": -0.04}}, {"quantity": "reverse barrier, on a path by way of another bond", "definition": "The energy of saddle 1 less that of the path's end. It's the largest such rise on the way back from the path's end.", "eV": {"r²SCAN+rVV10": 3.51, "HSE06-D3(BJ)": 3.4, "rev-vdW-DF2": 3.25, "RPBE": 4.79, "ωB97M-V": 3.64}, "agreement": "The slab's 4 methods with dispersion span 0.39 eV, or 11% of r²SCAN+rVV10's value.", "zero_point_term_to_add_eV": {"r²SCAN+rVV10": -0.1}}, {"quantity": "largest rise, on a path by way of another bond", "definition": "Each method's own largest rise from one state to a later one, between the reactants and the products, among the states that it calculated. In r²SCAN+rVV10 it's from the adsorbed complex to saddle 1.", "eV": {"r²SCAN+rVV10": 1.73, "HSE06-D3(BJ)": 1.81, "rev-vdW-DF2": 1.58, "RPBE": 2.25, "ωB97M-V": 1.95}, "agreement": "The slab's 4 methods with dispersion span 0.37 eV, or 21% of r²SCAN+rVV10's value.", "zero_point_term_to_add_eV": {"r²SCAN+rVV10": -0.06}}, {"quantity": "adsorption energy", "definition": "The energy of the adsorbed complex less that of the reactants apart. It's negative where the gas binds, before it reacts. Only places near the reacting sites were searched.", "eV": {"r²SCAN+rVV10": -0.17, "HSE06-D3(BJ)": -0.17, "rev-vdW-DF2": -0.15, "RPBE": 0.08, "ωB97M-V": -0.17}, "agreement": "The slab's 4 methods with dispersion agree on the sign, and span 0.02 eV, or 12% of r²SCAN+rVV10's value. RPBE, without dispersion, has the opposite sign to r²SCAN+rVV10.", "zero_point_term_to_add_eV": {"r²SCAN+rVV10": 0.02}}, {"quantity": "reaction energy", "definition": "The energy of the products apart less that of the reactants apart. It's negative where the step releases energy. The surface after was relaxed from this path's end, and may not be in its lowest form.", "eV": {"r²SCAN+rVV10": -1.56, "HSE06-D3(BJ)": -1.26, "rev-vdW-DF2": -1.44, "RPBE": -2.84, "ωB97M-V": -1.4}, "agreement": "The slab's 4 methods with dispersion agree on the sign, and span 0.30 eV, or 19% of r²SCAN+rVV10's value. RPBE, without dispersion, has the same sign as r²SCAN+rVV10.", "zero_point_term_to_add_eV": {"r²SCAN+rVV10": 0.05}}, {"quantity": "reaction energy before anything leaves", "definition": "The energy of the path's end less that of the reactants apart.", "eV": {"r²SCAN+rVV10": -1.95, "HSE06-D3(BJ)": -1.78, "rev-vdW-DF2": -1.82, "RPBE": -2.54, "ωB97M-V": -1.86}, "agreement": "The slab's 4 methods with dispersion agree on the sign, and span 0.17 eV, or 9% of r²SCAN+rVV10's value. RPBE, without dispersion, has the same sign as r²SCAN+rVV10.", "zero_point_term_to_add_eV": {"r²SCAN+rVV10": 0.06}}, {"quantity": "desorption energy of what leaves", "definition": "The energy of the products apart less that of the path's end. It includes the surface's relaxation afterwards, and no barrier to it was searched for.", "eV": {"r²SCAN+rVV10": 0.38, "HSE06-D3(BJ)": 0.52, "rev-vdW-DF2": 0.38, "RPBE": -0.31, "ωB97M-V": 0.46}, "agreement": "The slab's 4 methods with dispersion agree on the sign, and span 0.14 eV, or 37% of r²SCAN+rVV10's value. RPBE, without dispersion, has the opposite sign to r²SCAN+rVV10.", "zero_point_term_to_add_eV": {"r²SCAN+rVV10": -0.01}}], "notes": ["Where two minima follow each other on the path, the saddle between them wasn't located. They can differ in conformation or in bonding.", "A separate search over sites and conformers found no product of this equation alone that lies more than 0.05 eV below this path's.", "HSE06-D3(BJ)'s values are less sure, since the program warned of saddle 2 (dispersion reference change).", "D3's coefficients for Si switch near these structures, by a step of about 0.05 eV for each such atom, so HSE06-D3(BJ)'s values, and any that build on them, are less sure."], "states": {"about": "All of these are r²SCAN+rVV10's, unless a key names another method. An atom's number is its place in the cell, and a bonded neighbour is any atom within about 1.3 times the sum of the covalent radii, which at a saddle can be a mere contact. Energies count from the surface before the step, with any arriving gas far away. An imaginary wavenumber is from DFT's curvature along a direction that the optimiser's model gave, so its size is a lower limit. Stiff vibrations are the harmonic ones above 1300 cm⁻¹, of the atoms around the reacting bonds alone. Bader's charges are left out where their basins were doubtful, and on a slab with covalent bonds between like atoms, where their signs can mislead. Löwdin's are on another scale, and are too positive by the electrons that their orbitals miss, as their mean shows. A slab's gap and edges are those of the whole thin slab at its k-points, surface states and underside included, so they aren't the material's own. Those points omit Γ, so they can overstate even the slab's gap, and serve only to compare states. Where a molecule has no bound empty level, its LUMO is a state of its box. The dipole is the whole cell's, and is positive where its positive end is on top.", "in_order": [{"state": "the surface before the step", "is": "a minimum", "lengths_Å": {"Si49–Si48": 2.39}, "bonded_neighbours_Å": {"Si48": "Si49 2.39, Si56 2.39, Si33 2.40, Si36 2.41", "Si49": "Cl73 2.04, Cl83 2.04, Cl81 2.04, Si48 2.39"}, "loewdin_charges_e": {"Si48": -0.02, "Si49": 0.88, "mean of all atoms": 0.04}, "gap_eV": {"r²SCAN+rVV10": 1.65, "HSE06-D3(BJ)": 2.1}, "band_edges_from_the_vacuum_eV": {"r²SCAN+rVV10": {"highest_filled": -6.19, "lowest_empty": -4.54}, "HSE06-D3(BJ)": {"highest_filled": -6.52, "lowest_empty": -4.42}}, "dipole_e_Å": -0.62}, {"state": "the arriving gas", "is": "a molecule of HCl", "lengths_Å": {"Cl85–H86": 1.28}, "stiff_vibrations_per_cm": [2972], "bonded_neighbours_Å": {"Cl85": "H86 1.28", "H86": "Cl85 1.28"}, "loewdin_charges_e": {"Cl85": -0.19, "H86": 0.28, "mean of all atoms": 0.05}, "homo_lumo_gap_eV": {"r²SCAN+rVV10": 7.77, "HSE06-D3(BJ)": 8.29}}, {"state": "the adsorbed complex", "is": "a minimum off the path, the lowest that was found with the gas whole, which may lie at another site", "energy_eV": -0.17, "lengths_Å": {"Cl85–H86": 1.28, "H86–Cl80": 2.7, "Cl85–Cl76": 3.62}, "stiff_vibrations_per_cm": [2928], "bonded_neighbours_Å": {"Cl76": "Si52 2.04", "Cl80": "Si56 2.07", "Cl85": "H86 1.28", "H86": "Cl85 1.28"}, "loewdin_charges_e": {"Cl76": -0.19, "Cl80": -0.19, "Cl85": -0.19, "H86": 0.26, "mean of all atoms": 0.04}, "gap_eV": {"r²SCAN+rVV10": 1.65, "HSE06-D3(BJ)": 2.1}, "dipole_e_Å": -0.8}, {"state": "the path's start", "is": "a minimum", "energy_eV": 0.52, "lengths_Å": {"Si49–Cl85": 4.85, "Si48–H86": 3.75, "Cl85–H86": 1.3, "Si49–Si48": 2.4}}, {"state": "saddle 1", "is": "a saddle", "energy_eV": 1.56, "lengths_Å": {"Si49–Cl85": 3.99, "Si48–H86": 1.76, "Cl85–H86": 1.78, "Si49–Si48": 2.46}, "angles_deg": {"H86–Cl85–Si49": 42, "Si48–Si49–Cl85": 59, "Cl85–H86–Si48": 154, "Si49–Si48–H86": 86}, "imaginary_wavenumber_per_cm": 582, "bonded_neighbours_Å": {"Si48": "H86 1.76, Si33 2.45, Si49 2.46, Si36 2.46, Si56 2.63", "Si49": "Cl73 2.03, Cl83 2.03, Cl81 2.04, Si48 2.46", "Cl85": "none", "H86": "Si48 1.76, Si56 1.79"}, "loewdin_charges_e": {"Si48": 0.06, "Si49": 0.9, "Cl85": -0.35, "H86": 0.08, "mean of all atoms": 0.04}, "gap_eV": {"r²SCAN+rVV10": 1.59, "HSE06-D3(BJ)": 2.04}, "dipole_e_Å": -0.63, "other_bonds_since_the_reactants": "Si56–H86 formed"}, {"state": "intermediate 1", "is": "a minimum", "energy_eV": 1.12, "lengths_Å": {"Si49–Cl85": 4.61, "Si48–H86": 1.71, "Cl85–H86": 3.07, "Si49–Si48": 2.4}, "other_bonds_since_the_reactants": "Si47–Cl85 and Si56–H86 formed, and Si48–Si56 parted"}, {"state": "intermediate 2", "is": "a minimum", "energy_eV": 0.86, "lengths_Å": {"Si49–Cl85": 3.24, "Si48–H86": 1.51, "Cl85–H86": 2.57, "Si49–Si48": 2.56}, "other_bonds_since_the_reactants": "Si56–Cl85 formed, and Si48–Si56 parted"}, {"state": "saddle 2", "is": "a saddle", "energy_eV": 1.54, "lengths_Å": {"Si49–Cl85": 2.21, "Si48–H86": 1.6, "Cl85–H86": 2.59, "Si49–Si48": 3.11}, "angles_deg": {"H86–Cl85–Si49": 94, "Si48–Si49–Cl85": 69, "Cl85–H86–Si48": 93, "Si49–Si48–H86": 90}, "imaginary_wavenumber_per_cm": 129, "stiff_vibrations_per_cm": [1677], "bonded_neighbours_Å": {"Si48": "H86 1.60, Si36 2.39, Si33 2.42", "Si49": "Cl81 2.03, Cl83 2.03, Cl73 2.06, Cl85 2.21", "Cl85": "Si49 2.21, Si56 2.43", "H86": "Si48 1.60, Si56 1.74"}, "loewdin_charges_e": {"Si48": -0.02, "Si49": 1.03, "Cl85": -0.07, "H86": -0.11, "mean of all atoms": 0.04}, "gap_eV": {"r²SCAN+rVV10": 1.47, "HSE06-D3(BJ)": 1.92}, "dipole_e_Å": -0.54, "other_bonds_since_the_reactants": "Si56–Cl85 and Si56–H86 formed, and Si48–Si56 parted"}, {"state": "the path's end", "is": "a minimum", "energy_eV": -1.95, "lengths_Å": {"Si49–Cl85": 2.03, "Si48–H86": 1.48, "Cl85–H86": 3.13, "Si49–Si48": 5.89}, "stiff_vibrations_per_cm": [2220], "bonded_neighbours_Å": {"Si48": "H86 1.48, Si56 2.34, Si36 2.35, Si33 2.36", "Si49": "Cl81 2.02, Cl83 2.02, Cl73 2.02, Cl85 2.03", "Cl85": "Si49 2.03", "H86": "Si48 1.48"}, "loewdin_charges_e": {"Si48": 0.12, "Si49": 1.17, "Cl85": -0.2, "H86": -0.05, "mean of all atoms": 0.04}, "gap_eV": {"r²SCAN+rVV10": 1.66, "HSE06-D3(BJ)": 2.12}, "dipole_e_Å": -0.58}, {"state": "the surface after the step", "is": "a minimum", "lengths_Å": {"Si48–H86": 1.48}, "stiff_vibrations_per_cm": [2213], "bonded_neighbours_Å": {"Si48": "H86 1.48, Si56 2.34, Si36 2.35, Si33 2.35", "H86": "Si48 1.48"}, "loewdin_charges_e": {"Si48": 0.12, "H86": -0.05, "mean of all atoms": 0.04}, "gap_eV": {"r²SCAN+rVV10": 1.67, "HSE06-D3(BJ)": 2.12}, "band_edges_from_the_vacuum_eV": {"r²SCAN+rVV10": {"highest_filled": -6.19, "lowest_empty": -4.53}, "HSE06-D3(BJ)": {"highest_filled": -6.53, "lowest_empty": -4.4}}, "dipole_e_Å": -0.62}, {"state": "the leaving gas", "is": "a molecule of SiCl₄", "lengths_Å": {"Si49–Cl85": 2.02}, "bonded_neighbours_Å": {"Si49": "Cl73 2.02, Cl85 2.02, Cl83 2.02, Cl81 2.02", "Cl85": "Si49 2.02"}, "loewdin_charges_e": {"Si49": 1.19, "Cl85": -0.2, "mean of all atoms": 0.08}, "homo_lumo_gap_eV": {"r²SCAN+rVV10": 7.08, "HSE06-D3(BJ)": 7.89}}]}, "structures": {"about": "Positions in Å of the reacting groups and the atoms that hold them, with the vacuum along +z. The minima and saddles are r²SCAN+rVV10's. The slab is periodic in its plane, so two bonded atoms may be printed a cell apart.", "the path's start": "Si33 -0.03 5.41 12.58; Si36 2.72 2.81 12.38; Si48 1.33 3.97 13.98; Si49 1.75 5.12 16.05; Si56 0.54 1.96 15.00; Cl73 -0.17 5.30 16.78; Cl81 2.80 4.16 17.51; Cl83 2.40 7.06 16.13; Cl85 -2.56 2.92 16.32; H86 -1.55 3.72 16.37", "saddle 1": "Si33 0.00 5.43 12.60; Si36 2.70 2.78 12.46; Si48 1.37 4.05 14.10; Si49 1.87 4.77 16.40; Si56 0.45 1.77 15.03; Cl73 0.13 5.10 17.37; Cl81 2.83 3.29 17.42; Cl83 2.95 6.48 16.70; Cl85 -1.81 3.61 15.37; H86 -0.14 3.44 14.76", "saddle 2": "Si33 0.05 5.39 12.53; Si36 2.73 2.83 12.34; Si48 1.58 4.17 13.95; Si49 1.43 4.64 17.02; Si56 0.29 1.71 15.30; Cl73 0.56 5.15 18.81; Cl81 2.61 3.05 17.44; Cl83 2.51 6.32 16.66; Cl85 -0.47 3.81 16.26; H86 0.60 2.91 14.08", "the path's end": "Si33 -0.02 5.41 12.43; Si36 2.74 2.75 12.29; Si48 1.32 3.96 13.72; Si49 3.50 4.66 19.15; Si56 0.47 2.16 14.94; Cl73 2.85 5.33 20.94; Cl81 3.14 2.68 18.98; Cl83 5.48 5.00 18.96; Cl85 2.51 5.65 17.68; H86 2.10 4.75 14.70"}, "notes_on_the_results": {"doubts": ["The layer is crowded, with a Cl of the reacting atom 3.10 Å from another atom's, and the energies include that strain or its relief.", "The path's start lies 0.69 eV above the adsorbed complex. No path up to it was converged, so a higher saddle may lie there.", "By intermediate 1, Si48–Si56 parted too. The equation doesn't show that, and the energies include it.", "Another proposed path, which might be lower, came to nothing in DFT. It reacted in another way first."]}, "run_times": ["search for the lowest product with the learned potential PET-MAD and D3(BJ), 3 runs (82 to 86 atoms): 154 to 244 s each on 16 vCPUs (AMD EPYC).", "r²SCAN+rVV10 relaxation, with the learned potential PET-MAD choosing the steps, 12 runs (80 to 86 atoms): 23 to 103 s each on 16 vCPUs (AMD EPYC).", "r²SCAN+rVV10 single point, with a search for lower electronic states, 18 runs (80 to 86 atoms): 41 to 105 s each on 16 vCPUs (AMD EPYC, Intel Xeon 6975P-C).", "r²SCAN+rVV10 relaxation of a molecule in the DFT code, with the learned potential PET-MAD choosing the steps, 3 runs (2 to 5 atoms): 11 to 23 s each on 8 vCPUs (AMD EPYC).", "r²SCAN+rVV10 single point of a molecule in the DFT code, with a search for lower electronic states, 3 runs (2 to 5 atoms): 14 to 21 s each on 8 vCPUs (AMD EPYC).", "relaxations with the learned potential PET-MAD and D3(BJ) (84 atoms): 159 s on 8 vCPUs (AMD EPYC).", "search for the step's paths with the learned potential PET-MAD and D3(BJ) (86 atoms): 2,991 s on 16 vCPUs (AMD EPYC).", "starts for a second search with the learned potential PET-MAD and D3(BJ) (86 atoms): 449 s on 8 vCPUs (AMD EPYC).", "searches for saddles and their ends with a learned potential, and not DFT (86 atoms): 151 s on one shared H100.", "single points on a second search's paths with the learned potential PET-MAD and D3(BJ) (86 atoms): 84 s on 4 vCPUs (Intel Xeon).", "r²SCAN+rVV10 search for saddles and their ends in the DFT code, with the learned potential PET-MAD choosing the steps (86 atoms): 2,512 s on 16 vCPUs (AMD EPYC).", "first guesses at the step's saddles with the learned potential PET-MAD and D3(BJ) (86 atoms): 159 s on 16 vCPUs (Intel Xeon).", "relaxations with a learned potential, and not DFT (81 atoms): 9 s on one shared H100.", "checks of the proposed structures with the learned potential PET-MAD and D3(BJ) (86 atoms): 32 s on 8 vCPUs (AMD EPYC).", "rev-vdW-DF2 single point of a molecule in the DFT code, with a search for lower electronic states, 2 runs (2 to 5 atoms): 8 to 12 s each on 8 vCPUs (AMD EPYC).", "RPBE single point of a molecule in the DFT code, with a search for lower electronic states, 2 runs (2 to 5 atoms): 5 to 7 s each on 8 vCPUs (AMD EPYC).", "HSE06-D3(BJ) single point of a molecule in the DFT code, with a search for lower electronic states, 2 runs (2 to 5 atoms): 11 to 13 s each on 8 vCPUs (AMD EPYC).", "ωB97M-V single point of a molecule in the DFT code, with a search for lower electronic states, 2 runs (2 to 5 atoms): 29 to 57 s each on 8 vCPUs (AMD EPYC).", "rev-vdW-DF2 single point, with a search for lower electronic states (84 atoms): 36 s on 16 vCPUs (AMD EPYC).", "RPBE single point, with a search for lower electronic states (84 atoms): 26 s on 16 vCPUs (AMD EPYC).", "HSE06-D3(BJ) single point, with a search for lower electronic states (84 atoms): 16 s on one H200.", "ωB97M-V single point, with a search for lower electronic states (84 atoms): 34 s on one H200.", "rev-vdW-DF2 single points on 5 structures in the DFT code, with a search for lower electronic states (86 atoms): 232 s on 16 vCPUs (AMD EPYC).", "RPBE single points on 5 structures in the DFT code, with a search for lower electronic states (86 atoms): 128 s on 16 vCPUs (AMD EPYC).", "HSE06-D3(BJ) single points on 5 structures in the DFT code, with a search for lower electronic states (86 atoms): 85 s on one H200.", "ωB97M-V single points on 5 structures in the DFT code, with a search for lower electronic states (86 atoms): 162 s on one H200.", "r²SCAN+rVV10 force constants by finite differences in the DFT code, 6 runs (81 to 86 atoms): 160 to 463 s each on 16 vCPUs (AMD EPYC).", "r²SCAN+rVV10 force constants by finite differences in the DFT code, 2 runs (2 to 5 atoms): 21 to 55 s each on 8 vCPUs (AMD EPYC)."]}